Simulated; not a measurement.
{"formula": "CaMn5Cl12", "space_group": "C2/m", "property": "orbital make-up of the electronic states", "method": {"name": "r²SCAN+U+rVV10 (U = 1.7 eV on Mn), with Löwdin's projections of the states", "program": "our DFT code", "known_error": "In our tests on eleven compounds of Cr to Ni, VASP's U, which acts on other orbitals than our DFT code's, gave the d states 1 to 9 points more of the valence edge, in one made the lowest empty state another band's, and moved the d states' centre up by up to 0.4 eV and the anion's p down by up to 0.6 in the five where those were compared, while another choice of orbitals often changes a share by 10 to 60% of itself."}, "notes": ["Our DFT code projects the states on free atoms' orbitals, made orthogonal by Löwdin's method, and our own script averages over energy, so counts and shares are approximate.", "A shell's centre is the mean energy of the middle 80% of its filled states, over all its element's atoms, and its marks are the means around their 10% and 90% points. Its count includes its share of the bonds, so a formally empty shell has one too.", "Energies are from the valence-band top, and states are counted down to −12 eV, or −17 for Cl 3p. A shell may have gaps between its marks, so its centre is a mean and needn't be a level. Weight in a distant band can pull a mark far out, and the centre too.", "The U lowers the filled states of the shell that it acts on and raises the empty ones, so these figures depend on its size.", "The shares of the highest filled and the lowest empty state are means over any states that are degenerate with them. Those within 0.3 eV can differ, since a flatter band nearby can outweigh that state.", "The rest of the states lies in shells that aren't named, such as most elements' outer s, or in no orbital, as between the atoms. Most metals' empty p shells aren't projected on, so their neighbours' counts and shares take in part of that weight.", "The empty d shell of Ca is projected on for the shares, and not for the counts.", "The d shell of Ca is wide enough to take in part of the neighbours' states, so its weight in the filled states can be too high.", "The remaining notes are on the crystal's structure and ground state.", "In our tests on five chlorides and bromides, the gap in r²SCAN with a U was up to 1.5 eV too narrow.", "r²SCAN+U+rVV10 can choose the wrong magnetic order, or give one to a crystal that really has none."], "caution": "The crystal's structure or ground state is in some doubt; see the notes after the results.", "structure": {"cell": {"a": 6.492, "b": 11.245, "c": 11.813, "beta": 100.55}, "sites": [["Ca", "2a", 0, 0, 0], ["Mn", "2d", 0, 0.5, 0.5], ["Mn", "4g", 0, 0.3334, 0], ["Mn", "4h", 0, 0.1666, 0.5], ["Cl", "4i", 0.1268, 0, 0.3816], ["Cl", "4i", 0.3124, 0, 0.8769], ["Cl", "8j", 0.1279, 0.3336, 0.3829], ["Cl", "8j", 0.2177, 0.1767, 0.1232]], "relaxed_in": "r²SCAN+U+rVV10 (U = 1.7 eV on Mn)", "starting_structure": "a calculated one from the Alexandria database"}, "values": {"filled_shells": {"Mn 3d": {"electrons_per_atom": 5.2, "centre_eV": -2.78, "lower_mark_eV": -4.2, "upper_mark_eV": -0.6}, "Cl 3p": {"electrons_per_atom": 5.6, "centre_eV": -2.48, "lower_mark_eV": -4.0, "upper_mark_eV": -0.9}}, "shares_within_0.3_eV_of_the_valence_band_top_percent": {"Cl 3p": 64, "Mn 3d": 34, "the rest": 1}, "shares_within_0.3_eV_of_the_conduction_band_bottom_percent": {"Mn 3d": 84, "Ca 3d": 4, "Cl 3p": 2, "the rest": 10}, "shares_of_the_highest_filled_state_percent": {"Cl 3p": 66, "Mn 3d": 34}, "shares_of_the_lowest_empty_state_percent": {"Mn 3d": 86, "Cl 3p": 2, "the rest": 13}, "other_spins_edge_below_the_valence_band_top_eV": 0.02, "other_spins_edge_above_the_conduction_band_bottom_eV": 0.17, "top_and_bottom_have_opposite_spins": false}, "ground_state": {"method": "r²SCAN+U+rVV10", "program": "our DFT code", "energy_above_hull_meV_per_atom": 12, "magnetic_order": "ferrimagnetic", "kind_of_order_is_decided_in_this_method": false}, "notes_on_the_results": {"notes": ["The remaining notes are on the crystal's structure and ground state.", "The magnetic order is undecided, since the lowest states are too close to rank with confidence."]}, "run_times": {"this_property": ["Our DFT code, r²SCAN+U+rVV10 single point with density of states, 2 runs (18 atoms, 75 k-points, 500-point k-mesh for the density of states, spin-polarised): 2.2 to 2.4 min each on 16 vCPUs (Intel Xeon).", "Of these, the runs added for the analysis of the shells (methods run: r²SCAN+U+rVV10) used 35 vCPU-minutes.", "Of these, the runs added for the analysis of the band edges (methods run: r²SCAN+U+rVV10) used 39 vCPU-minutes.", "A calculation may also rest on runs that weren't added for it."]}}